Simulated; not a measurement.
{"series": "Guests on Te's site in ZnTe (F-43m)", "what_changes": "the guest", "about": "These values are gathered from the members' own records, and the series may have further members that aren't given here. A pair of members is compared in the methods that have both. The methods disagree on it if two put it in opposite orders, each by more than any stated margin, and it's otherwise too close to tell if one is within that margin. Signs are counted likewise. A percentage is null where the mean size is within the margin. Agreement between methods doesn't show that they're right.", "quantities": [{"quantity": "the donor level, at which it stops being positive, in eV below the conduction-band bottom", "methods_and_checks": ["Each member is one guest atom in a supercell at one k-point, corrected for the cell's size, and usually by a larger cell in r²SCAN, which in narrow gaps has four. With VASP its structures were searched for in PBEsol and relaxed in r²SCAN, with rVV10 where that is named. The hybrids HSE06 and DD-RSH-CAM, in our DFT code, start mainly from those and from each other's, and r²SCAN's levels are set against HSE06's band edges, so the three aren't independent. Spin–orbit coupling is left out. Where an element has several sites, members may be on different ones. A value that isn't settled is left out, and the members' own records have further doubts. On 104 measured levels r²SCAN was 14% of the gap off on average, which passed our mark. It missed on 3d metals on a site and in Ge. On 105 measured levels HSE06 was 13% of the gap off on average, which passed our mark. It missed on 3d metals on a site, on interstitials and in Ge. On 98 measured levels DD-RSH-CAM was 16% of the gap off on average, which passed our mark. It missed on 3d metals on a site, on interstitials, in Ge, on single acceptors, on interstitial hydrogen and on 3d metals. The tests of the method as it's run here weren't blind: the calculation, and our rules for which values count, were refined after results on those cases had been seen, though nothing was fitted to them. In earlier blind tests against measurement, all three passed our mark on hydrogen and missed it on single donors, and r²SCAN passed it on 3d metals and missed it on single acceptors. A level in the gap is never negative, so the tally of signs says nothing here."], "members": [{"member": "H", "note": "It is (+1/−1) in each method.", "r²SCAN+rVV10": 1.02, "HSE06": 0.9, "DD-RSH-CAM": 1.17}, {"member": "B", "r²SCAN+rVV10": 2.28, "HSE06": 2.31, "DD-RSH-CAM": 2.54}, {"member": "C", "note": "None is counted, though there may be one, in each method."}, {"member": "N", "note": "None was found in each method."}, {"member": "O", "note": "None was found in r²SCAN+rVV10 and DD-RSH-CAM. None is counted, though there may be one, in HSE06."}, {"member": "F", "note": "It is (+1/−1) in each method.", "r²SCAN+rVV10": 1.05, "HSE06": 0.93, "DD-RSH-CAM": 1.3}, {"member": "Si", "note": "None is counted, though there may be one, in r²SCAN+rVV10.", "HSE06": 2.22, "DD-RSH-CAM": 2.58}, {"member": "P", "note": "None was found in each method."}, {"member": "S", "note": "None was found in each method."}, {"member": "Cl", "note": "It is (+1/−1) in HSE06 and DD-RSH-CAM. It isn't settled in r²SCAN+rVV10.", "HSE06": 0.55, "DD-RSH-CAM": 0.8}, {"member": "Ge", "r²SCAN+rVV10": 2.06, "HSE06": 2.0, "DD-RSH-CAM": 2.37}, {"member": "As", "note": "None was found in r²SCAN+rVV10 and HSE06. It isn't settled in DD-RSH-CAM."}, {"member": "Se", "note": "None was found in each method."}, {"member": "Br", "note": "It is (+1/−1) in DD-RSH-CAM. It isn't settled in r²SCAN+rVV10 and HSE06.", "DD-RSH-CAM": 0.61}, {"member": "Sn", "r²SCAN+rVV10": 1.94, "HSE06": 1.89, "DD-RSH-CAM": 2.22}, {"member": "Sb", "note": "None is counted, though there may be one, in r²SCAN+rVV10 and HSE06. It has no larger supercell.", "DD-RSH-CAM": 2.75}, {"member": "I", "note": "It is (+1/−1) in each method.", "r²SCAN+rVV10": 0.23, "HSE06": 0.13, "DD-RSH-CAM": 0.37}, {"member": "Bi", "r²SCAN+rVV10": 2.11, "HSE06": 2.19, "DD-RSH-CAM": 2.49}], "agreement": {"margin": 0.05, "all methods": {"on_each_member's_sign": {"agree": 9, "disagree": 0}, "on_each_pair's_order": {"agree": 31, "disagree": 0, "too_close_to_tell": 5}}, "HSE06 against DD-RSH-CAM": {"on_each_member's_sign": {"agree": 9, "disagree": 0}, "on_each_pair's_order": {"agree": 32, "disagree": 0, "too_close_to_tell": 4}, "mean_difference": -0.302, "mean_absolute_difference_as_percent_of_the_mean_size": 17.2, "mean_absolute_difference_in_changes_between_members_as_percent_of_their_mean_size": 6.9}, "r²SCAN+rVV10 against DD-RSH-CAM": {"on_each_member's_sign": {"agree": 7, "disagree": 0}, "on_each_pair's_order": {"agree": 18, "disagree": 0, "too_close_to_tell": 3}, "mean_difference": -0.253, "mean_absolute_difference_as_percent_of_the_mean_size": 14.2, "mean_absolute_difference_in_changes_between_members_as_percent_of_their_mean_size": 10.5}}}, {"quantity": "the acceptor level, at which it turns negative, in eV above the valence-band top", "methods_and_checks": ["Each member is one guest atom in a supercell at one k-point, corrected for the cell's size, and usually by a larger cell in r²SCAN, which in narrow gaps has four. With VASP its structures were searched for in PBEsol and relaxed in r²SCAN, with rVV10 where that is named. The hybrids HSE06 and DD-RSH-CAM, in our DFT code, start mainly from those and from each other's, and r²SCAN's levels are set against HSE06's band edges, so the three aren't independent. Spin–orbit coupling is left out. Where an element has several sites, members may be on different ones. A value that isn't settled is left out, and the members' own records have further doubts. On 104 measured levels r²SCAN was 14% of the gap off on average, which passed our mark. It missed on 3d metals on a site and in Ge. On 105 measured levels HSE06 was 13% of the gap off on average, which passed our mark. It missed on 3d metals on a site, on interstitials and in Ge. On 98 measured levels DD-RSH-CAM was 16% of the gap off on average, which passed our mark. It missed on 3d metals on a site, on interstitials, in Ge, on single acceptors, on interstitial hydrogen and on 3d metals. The tests of the method as it's run here weren't blind: the calculation, and our rules for which values count, were refined after results on those cases had been seen, though nothing was fitted to them. In earlier blind tests against measurement, all three passed our mark on hydrogen and missed it on single donors, and r²SCAN passed it on 3d metals and missed it on single acceptors. A level in the gap is never negative, so the tally of signs says nothing here."], "members": [{"member": "H", "note": "It is (+1/−1) in each method.", "r²SCAN+rVV10": 1.3, "HSE06": 1.43, "DD-RSH-CAM": 1.63}, {"member": "B", "r²SCAN+rVV10": 0.6, "HSE06": 0.66, "DD-RSH-CAM": 0.77}, {"member": "C", "note": "A spread carrier makes it less sure in HSE06.", "r²SCAN+rVV10": 0.18, "HSE06": 0.06, "DD-RSH-CAM": 0.11}, {"member": "N", "note": "A hydrogen-like model gives it in each method.", "r²SCAN+rVV10": 0.07, "HSE06": 0.07, "DD-RSH-CAM": 0.07}, {"member": "O", "note": "It is (0/−2) in HSE06.", "r²SCAN+rVV10": 1.73, "HSE06": 1.91, "DD-RSH-CAM": 1.96}, {"member": "F", "note": "It is (+1/−1) in each method.", "r²SCAN+rVV10": 1.27, "HSE06": 1.39, "DD-RSH-CAM": 1.51}, {"member": "Si", "note": "It isn't settled in r²SCAN+rVV10.", "HSE06": 0.45, "DD-RSH-CAM": 0.7}, {"member": "P", "note": "A hydrogen-like model gives it in each method.", "r²SCAN+rVV10": 0.07, "HSE06": 0.07, "DD-RSH-CAM": 0.07}, {"member": "S", "note": "None was found in each method."}, {"member": "Cl", "note": "It is (+1/−1) in HSE06 and DD-RSH-CAM. It isn't settled in r²SCAN+rVV10.", "HSE06": 1.78, "DD-RSH-CAM": 2.01}, {"member": "Ge", "note": "It isn't settled in r²SCAN+rVV10.", "HSE06": 0.6, "DD-RSH-CAM": 0.82}, {"member": "As", "note": "A hydrogen-like model gives it in r²SCAN+rVV10. A spread carrier makes it less sure in HSE06. It isn't settled in DD-RSH-CAM.", "r²SCAN+rVV10": 0.07, "HSE06": 0.22}, {"member": "Se", "note": "None was found in each method."}, {"member": "Br", "note": "It is (+1/−1) in DD-RSH-CAM. It isn't settled in r²SCAN+rVV10 and HSE06.", "DD-RSH-CAM": 2.19}, {"member": "Sn", "r²SCAN+rVV10": 0.96, "HSE06": 0.97, "DD-RSH-CAM": 1.21}, {"member": "Sb", "note": "It isn't settled in r²SCAN+rVV10. It has no larger supercell.", "HSE06": 0.46, "DD-RSH-CAM": 0.65}, {"member": "I", "note": "It is (+1/−1) in each method.", "r²SCAN+rVV10": 2.09, "HSE06": 2.19, "DD-RSH-CAM": 2.44}, {"member": "Bi", "r²SCAN+rVV10": 0.67, "HSE06": 0.56, "DD-RSH-CAM": 0.76}], "agreement": {"margin": 0.05, "all methods": {"on_each_member's_sign": {"agree": 15, "disagree": 0}, "on_each_pair's_order": {"agree": 89, "disagree": 2, "too_close_to_tell": 10}}, "DD-RSH-CAM against HSE06": {"on_each_member's_sign": {"agree": 14, "disagree": 0}, "on_each_pair's_order": {"agree": 82, "disagree": 0, "too_close_to_tell": 9}, "mean_difference": 0.151, "mean_absolute_difference_as_percent_of_the_mean_size": 16.7, "mean_absolute_difference_in_changes_between_members_as_percent_of_their_mean_size": 12.8}, "r²SCAN+rVV10 against HSE06": {"on_each_member's_sign": {"agree": 11, "disagree": 0}, "on_each_pair's_order": {"agree": 47, "disagree": 2, "too_close_to_tell": 6}, "mean_difference": -0.0473, "mean_absolute_difference_as_percent_of_the_mean_size": 10.3, "mean_absolute_difference_in_changes_between_members_as_percent_of_their_mean_size": 13.1}}}, {"quantity": "formation energy from the elements at 0 K, with the Fermi level in mid-gap, in eV", "methods_and_checks": ["The guest comes from its element at 0 K, and any atom that it replaces returns to its own, so no compound limits their chemical potentials. The Fermi level is in the middle of HSE06's gap, and each method has its own lowest charge there. The elements have r²SCAN's structures and magnetic orders in each method, but for weak moments and moves worth under 0.05 eV, and any change that r²SCAN found in a larger supercell is added in each. Unless it's noted otherwise, the r²SCAN and rev-vdW-DF2 values are VASP's, shifted by our DFT code's difference from it on single points in r²SCAN. The HSE06 value comes from the same code and supercells as its levels, with no dispersion forces. The rev-vdW-DF2 value comes from single points in VASP on r²SCAN's structures and spins, at each charge within 0.5 eV of the lowest in r²SCAN. HSE06's and rev-vdW-DF2's formation energies haven't been checked against measurements."], "members": [{"member": "H", "r²SCAN+rVV10": 3.23, "HSE06": 2.99, "rev-vdW-DF2": 2.86}, {"member": "B", "r²SCAN+rVV10": 4.58, "HSE06": 4.85, "rev-vdW-DF2": 3.91}, {"member": "C", "r²SCAN+rVV10": 3.98, "HSE06": 4.13, "rev-vdW-DF2": 3.34}, {"member": "N", "r²SCAN+rVV10": 1.72, "HSE06": 1.89, "rev-vdW-DF2": 1.23}, {"member": "O", "r²SCAN+rVV10": -0.43, "HSE06": -0.39, "rev-vdW-DF2": -0.82}, {"member": "F", "note": "The charge in mid-gap is +1 in r²SCAN+rVV10, +1 in HSE06, −1 in rev-vdW-DF2.", "r²SCAN+rVV10": -0.91, "HSE06": -1.01, "rev-vdW-DF2": -1.15}, {"member": "Si", "r²SCAN+rVV10": 2.86, "HSE06": 3.09, "rev-vdW-DF2": 2.35}, {"member": "P", "r²SCAN+rVV10": 0.45, "HSE06": 0.48, "rev-vdW-DF2": 0.22}, {"member": "S", "r²SCAN+rVV10": -0.49, "HSE06": -0.52, "rev-vdW-DF2": -0.65}, {"member": "Cl", "r²SCAN+rVV10": 0.01, "HSE06": 0.15, "rev-vdW-DF2": -0.1}, {"member": "Ge", "r²SCAN+rVV10": 2.65, "HSE06": 2.86}, {"member": "As", "r²SCAN+rVV10": 0.55, "HSE06": 0.6, "rev-vdW-DF2": 0.37}, {"member": "Se", "r²SCAN+rVV10": -0.44, "HSE06": -0.48, "rev-vdW-DF2": -0.5}, {"member": "Br", "r²SCAN+rVV10": 0.37, "HSE06": 0.33, "rev-vdW-DF2": 0.3}, {"member": "Sn", "r²SCAN+rVV10": 2.81, "HSE06": 3.1, "rev-vdW-DF2": 2.44}, {"member": "Sb", "note": "It has no larger supercell.", "r²SCAN+rVV10": 1.1, "HSE06": 1.2, "rev-vdW-DF2": 0.98}, {"member": "I", "r²SCAN+rVV10": 0.7, "HSE06": 0.72, "rev-vdW-DF2": 0.66}, {"member": "Bi", "r²SCAN+rVV10": 1.71, "HSE06": 1.81, "rev-vdW-DF2": 1.53}], "agreement": {"margin": 0.1, "all methods": {"on_each_member's_sign": {"agree": 17, "disagree": 0, "too_close_to_tell": 1}, "on_each_pair's_order": {"agree": 143, "disagree": 2, "too_close_to_tell": 8}}, "HSE06 against r²SCAN+rVV10": {"on_each_member's_sign": {"agree": 17, "disagree": 0, "too_close_to_tell": 1}, "on_each_pair's_order": {"agree": 144, "disagree": 1, "too_close_to_tell": 8}, "mean_difference": 0.075, "mean_absolute_difference_as_percent_of_the_mean_size": 7.8, "mean_absolute_difference_in_changes_between_members_as_percent_of_their_mean_size": 8.2}, "rev-vdW-DF2 against r²SCAN+rVV10": {"on_each_member's_sign": {"agree": 16, "disagree": 0, "too_close_to_tell": 1}, "on_each_pair's_order": {"agree": 128, "disagree": 0, "too_close_to_tell": 8}, "mean_difference": -0.284, "mean_absolute_difference_as_percent_of_the_mean_size": 18.3, "mean_absolute_difference_in_changes_between_members_as_percent_of_their_mean_size": 12.0}}}, {"quantity": "its charge with the Fermi level in mid-gap", "methods_and_checks": ["Each member is one guest atom in a supercell at one k-point, corrected for the cell's size, and usually by a larger cell in r²SCAN, which in narrow gaps has four. With VASP its structures were searched for in PBEsol and relaxed in r²SCAN, with rVV10 where that is named. The hybrids HSE06 and DD-RSH-CAM, in our DFT code, start mainly from those and from each other's, and r²SCAN's levels are set against HSE06's band edges, so the three aren't independent. Spin–orbit coupling is left out. Where an element has several sites, members may be on different ones. A value that isn't settled is left out, and the members' own records have further doubts. On 104 measured levels r²SCAN was 14% of the gap off on average, which passed our mark. It missed on 3d metals on a site and in Ge. On 105 measured levels HSE06 was 13% of the gap off on average, which passed our mark. It missed on 3d metals on a site, on interstitials and in Ge. On 98 measured levels DD-RSH-CAM was 16% of the gap off on average, which passed our mark. It missed on 3d metals on a site, on interstitials, in Ge, on single acceptors, on interstitial hydrogen and on 3d metals. The tests of the method as it's run here weren't blind: the calculation, and our rules for which values count, were refined after results on those cases had been seen, though nothing was fitted to them. In earlier blind tests against measurement, all three passed our mark on hydrogen and missed it on single donors, and r²SCAN passed it on 3d metals and missed it on single acceptors. In the tallies, a charge of 0 or two equal charges count as too close to tell."], "members": [{"member": "H", "r²SCAN+rVV10": 1.0, "HSE06": 1.0, "DD-RSH-CAM": 1.0}, {"member": "B", "r²SCAN+rVV10": -2.0, "HSE06": -2.0, "DD-RSH-CAM": -2.0}, {"member": "C", "r²SCAN+rVV10": -2.0, "HSE06": -2.0, "DD-RSH-CAM": -2.0}, {"member": "N", "r²SCAN+rVV10": -1.0, "HSE06": -1.0, "DD-RSH-CAM": -1.0}, {"member": "O", "r²SCAN+rVV10": 0.0, "HSE06": 0.0, "DD-RSH-CAM": 0.0}, {"member": "F", "r²SCAN+rVV10": 1.0, "HSE06": 1.0, "DD-RSH-CAM": 1.0}, {"member": "Si", "r²SCAN+rVV10": -2.0, "HSE06": -2.0, "DD-RSH-CAM": -2.0}, {"member": "P", "r²SCAN+rVV10": -1.0, "HSE06": -1.0, "DD-RSH-CAM": -1.0}, {"member": "S", "r²SCAN+rVV10": 0.0, "HSE06": 0.0, "DD-RSH-CAM": 0.0}, {"member": "Cl", "r²SCAN+rVV10": 1.0, "HSE06": 1.0, "DD-RSH-CAM": 1.0}, {"member": "Ge", "r²SCAN+rVV10": -1.0, "HSE06": -1.0, "DD-RSH-CAM": -1.0}, {"member": "As", "r²SCAN+rVV10": -1.0, "HSE06": -1.0}, {"member": "Se", "r²SCAN+rVV10": 0.0, "HSE06": 0.0, "DD-RSH-CAM": 0.0}, {"member": "Br", "r²SCAN+rVV10": 1.0, "HSE06": 1.0, "DD-RSH-CAM": 1.0}, {"member": "Sn", "r²SCAN+rVV10": -1.0, "HSE06": -1.0, "DD-RSH-CAM": -1.0}, {"member": "Sb", "note": "It has no larger supercell.", "r²SCAN+rVV10": -1.0, "HSE06": -1.0, "DD-RSH-CAM": -1.0}, {"member": "I", "r²SCAN+rVV10": 1.0, "HSE06": 1.0, "DD-RSH-CAM": 1.0}, {"member": "Bi", "r²SCAN+rVV10": -1.0, "HSE06": -1.0, "DD-RSH-CAM": -1.0}], "agreement": {"all methods": {"on_each_member's_sign": {"agree": 15, "disagree": 0, "too_close_to_tell": 3}, "on_each_pair's_order": {"agree": 116, "disagree": 0, "too_close_to_tell": 37}}, "HSE06 against r²SCAN+rVV10": {"on_each_member's_sign": {"agree": 15, "disagree": 0, "too_close_to_tell": 3}, "on_each_pair's_order": {"agree": 116, "disagree": 0, "too_close_to_tell": 37}, "mean_difference": 0.0, "mean_absolute_difference_as_percent_of_the_mean_size": 0.0, "mean_absolute_difference_in_changes_between_members_as_percent_of_their_mean_size": 0.0}, "DD-RSH-CAM against r²SCAN+rVV10": {"on_each_member's_sign": {"agree": 14, "disagree": 0, "too_close_to_tell": 3}, "on_each_pair's_order": {"agree": 105, "disagree": 0, "too_close_to_tell": 31}, "mean_difference": 0.0, "mean_absolute_difference_as_percent_of_the_mean_size": 0.0, "mean_absolute_difference_in_changes_between_members_as_percent_of_their_mean_size": 0.0}}}, {"quantity": "the distance from the guest to its nearest atom at that charge, in Å", "methods_and_checks": ["It is VASP's, in the first supercell, after a search in PBEsol, and wasn't checked against measurement. Each functional relaxes from the last one's structure, and stops once it's predicted to gain under 8 meV more (16 in r²SCAN, after its first step), so distances may be a few hundredths of an Å off its own minimum, or still the last one's."], "members": [{"member": "H", "r²SCAN+rVV10": 1.77}, {"member": "B", "r²SCAN+rVV10": 2.03}, {"member": "C", "r²SCAN+rVV10": 1.97}, {"member": "N", "r²SCAN+rVV10": 1.99}, {"member": "O", "r²SCAN+rVV10": 1.96}, {"member": "F", "r²SCAN+rVV10": 2.0}, {"member": "Si", "r²SCAN+rVV10": 2.31}, {"member": "P", "r²SCAN+rVV10": 2.32}, {"member": "S", "r²SCAN+rVV10": 2.4}, {"member": "Cl", "r²SCAN+rVV10": 2.53}, {"member": "Ge", "r²SCAN+rVV10": 2.37}, {"member": "As", "r²SCAN+rVV10": 2.4}, {"member": "Se", "r²SCAN+rVV10": 2.5}, {"member": "Br", "r²SCAN+rVV10": 2.7}, {"member": "Sn", "r²SCAN+rVV10": 2.51}, {"member": "Sb", "note": "It has no larger supercell.", "r²SCAN+rVV10": 2.54}, {"member": "I", "r²SCAN+rVV10": 2.8}, {"member": "Bi", "r²SCAN+rVV10": 2.6}]}]}